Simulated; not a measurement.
{"formula": "SrPt5", "space_group": "P6/mmm", "property": "phonon-limited electrical resistivity", "method": {"name": "Harmonic phonons and their coupling to the electrons by linear response in PBEsol, with spin–orbit coupling, and then the Boltzmann equation, whose result our own script scales to the converged plasma energy", "program": "dft", "known_error": "In our tests on 16 heavy metals it gave 0.6 to 1.3 times the measured resistivities, and typically 0.85 times."}, "notes": ["The mesh of phonons stands for a supercell 13 Å wide. The electrons' smearing of 0.4 eV, with which the phonons were calculated, can hide a weak charge-density wave. For the sums over the Fermi surface, the phonons and their coupling were interpolated onto a much denser mesh.", "The resistivity that is given without an axis is the inverse of the conductivity's mean over directions, the mean free path is a mean too, and the plasma energy a root mean square.", "In our tests on 19 superconductors, which were without spin–orbit coupling, λ in PBEsol missed the value inferred from experiment by a factor of 1.4 on average.", "It's in PBEsol since we don't run r²SCAN's linear response with spin–orbit coupling."], "caution": "Some of these results are doubtful; see the notes after them.", "values": {"resistivity_300K_microohm_cm": 23, "resistivity_by_axis_300K_microohm_cm": {"a": 26, "c": 19}, "resistivity_rise_300K_percent_per_K": 0.35, "resistivity_77K_microohm_cm": 4.7, "resistivity_of_8nm_wire_along_best_of_three_axes_300K_microohm_cm": 26, "current_weighted_mean_free_path_300K_nm": 7.1, "drude_lifetime_300K_fs": 13, "electronic_thermal_conductivity_by_wiedemann_franz_300K_W_per_m_K": 32, "plasma_energy_eV": 4.1, "plasma_energy_by_axis_eV": {"a": 3.9, "c": 4.5}, "root_mean_square_fermi_speed_1e6_m_per_s": 0.49, "states_of_both_spins_at_fermi_level_per_eV_per_atom": 0.5, "electron_phonon_coupling_lambda": 0.3, "transport_electron_phonon_coupling": 0.34, "phonon_energy_below_which_half_of_the_transport_coupling_lies_meV": 9.9, "phonon_energy_below_which_half_of_the_resistivity_at_77K_lies_meV": 9.4}, "structure": {"cell": {"a": 5.447, "c": 4.362}, "sites": [["Sr", "1a", 0, 0, 0], ["Pt", "2c", "1/3", "2/3", 0], ["Pt", "3g", 0.5, 0, 0.5]], "relaxed_in": "r²SCAN", "starting_structure": "a measured one from the Crystallography Open Database"}, "ground_state": {"method": "r²SCAN", "program": "dft", "energy_above_hull_meV_per_atom": 0, "magnetic_order": "none"}, "notes_on_the_results": {"notes": ["The values aren't for the structure given, but for the one to which it relaxes again in PBEsol without spin–orbit coupling, where its volume is 2.0% smaller.", "In μΩ cm, the resistivity is 1207 times the transport coupling, λ_tr, over the square of the plasma energy in eV, times 0.98 for how fully 300 K excites the phonons, and times 0.97 for the rest: the current favours the states that scatter least, and the bands change within kT of the Fermi level. The rise with temperature and the value at 77 K are by Ziman's formula, which at 77 K lay 10 to 80% above the full Boltzmann equation in our tests.", "The wire is a square one along c, the best of three directions at right angles, whose walls scatter every electron diffusely. Wires in other directions may differ: in our two tests on cubic metals, they gave up to 7% more in NiAl, and about twice as much in ReO₃.", "The mean free path isn't scaled to the converged plasma energy, and its convergence with the mesh for the Fermi surface wasn't checked. With an eighth of the points on the mesh for the Fermi surface, the resistivity comes out within 1%, and the wire's differs by 2%. The full mesh's density of states is within 3% of the converged one. The phonons' own mesh wasn't refined. The phonons were calculated directly at none of the wavevectors that would double the primitive cell, so an instability there could be missed."]}, "run_times": {"this_property": ["PBEsol single point, 2 runs (6 atoms): 8 s (150 k-points) and 15 s (972 k-points) on 4 vCPUs (Intel Xeon).", "PBEsol relaxation (6 atoms, 441 k-points, 6 steps): 14 s on 4 vCPUs (Intel Xeon).", "PBEsol+SOC DFPT electron–phonon coupling with its ground state, Boltzmann resistivity and Eliashberg equations (6 atoms, 9×9×9 k-mesh, 3×3×3 q-mesh, 20×20×20 fine k- and q-mesh): 15 min on 60 vCPUs (AMD EPYC).", "Together these used 15 vCPU-hours."]}}